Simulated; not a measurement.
{"formula": "TaCoAs", "space_group": "P-62m", "property": "optical response and colour of a metal", "method": {"name": "r²SCAN", "program": "dft", "known_error": "In our tests on 21 metals, its reflectance near 633 nm missed the measured one by 4 percentage points in the median, but by 19 to 28 in copper, TiN and AuAl₂, and in an earlier test by 38 in VN."}, "notes": ["The spectrum is that of independent particles, without local fields or spin–orbit coupling. The free electrons' damping isn't calculated, but taken as 0.1 eV. The transitions between bands are smeared by 0.1 eV, and their lifetimes, which would smooth peaks and dips, are left out.", "A reflectance is a flat surface's at normal incidence, and the colour is that of its mirror reflection in daylight. They and ε are means over polarisations. The film is free-standing and has that mean ε, and the sunlight is AM1.5G. The sphere is far smaller than the wavelength, and a value for a range is a mean over photon energy.", "The lowest plasmon is taken as the first energy at which ε₁ rises through zero with an ε₂ under 2, or under 5 if that zero is sharp. The strongest peak of energy loss can lie far higher. Over 8 eV ε₁ often grazes zero, so the plasmon can be many eV wide, and another zero could have counted. Its energy hasn't been tested against measurement.", "The remaining notes are on the crystal's structure and ground state.", "r²SCAN puts the magnetic metals Cr, Fe and Co too low in energy beside many of their compounds, so one that has been made can seem unstable, most of all where that element is among its competing phases."], "caution": "The crystal's structure or ground state is in some doubt; see the notes after the results.", "values": {"unscreened_plasma_energy_of_free_electrons_eV": 2.38, "least_unscreened_plasma_energy_over_polarisations_eV": 2.16, "polarisation_of_plasmon_and_onset": "along c", "lowest_plasmon_eV": 22.35, "interband_onset_eV": null, "reflectance_percent": {"450 nm": 51, "550 nm": 50, "633 nm": 51, "650 nm": 51}, "permittivity_at_633_nm": {"ε1": 6.6, "ε2": 21}, "interband_ε2": {"0.5 eV": 56, "0.75 eV": 32, "1 eV": 32, "1.25 eV": 31, "1.5 eV": 29, "2 eV": 21, "3 eV": 15, "5 eV": 11}, "colour_CIELAB": {"L*": 76, "a*": 0, "b*": 0, "C*": 0}, "sunlight_absorbed_by_an_opaque_piece_percent": 46, "daylight_through_a_10_nm_film_percent": 21, "width_of_hyperbolic_range_eV": 0.0, "absorption_of_a_small_sphere_in_water_um2_per_um3": {"400 to 700 nm": 12, "700 to 1350 nm": 4.4}, "mean_interband_ε2_from_800_to_2500_nm": 34}, "structure": {"cell": {"a": 6.205, "c": 3.739}, "sites": [["Ta", "3f", 0.4097, 0, 0], ["Co", "3g", 0.739, 0, 0.5], ["As", "1a", 0, 0, 0], ["As", "2d", "1/3", "2/3", 0.5]], "relaxed_in": "r²SCAN", "starting_structure": "a calculated one from the Open Quantum Materials Database"}, "ground_state": {"method": "r²SCAN", "program": "dft", "energy_above_hull_meV_per_atom": 146, "magnetic_order": "none"}, "notes_on_the_results": {"notes": ["The free electrons' plasma energy is 2.38 eV (2.2 across c and 2.8 along c). The plasmon is given for light polarised along c, where the crystal conducts best. That polarisation's ε₁ first rises through zero at 0.65 eV, but with an ε₂ of 27 that is too damped to count as a plasmon. The lowest zero that is sharp, or has little loss, is the plasmon at 22.35 eV.", "Up to 8 eV, the mean ε₂ of the transitions between bands has a local peak of 12 at 6.1 eV. For light polarised along c, the ε₂ of the transitions between bands is already over 1 at 0.3 eV, the lowest energy that is looked at, so no onset is given. A clear window, in which it stays under 1 just above the plasmon, is looked for only where the plasmon lies under 5 eV.", "At 633 nm, depending on the polarisation, it reflects 52% across c and 49% along c, a contrast of 3 points.", "The absorption of a small sphere of it in water has no strong, clear peak between 0.5 and 5 eV, but rises to 37 μm² per μm³ by 5 eV. The sphere's plasmon needs ε₁ near −3.5 and a small ε₂.", "From 6.54 eV to 6.93 eV, ε₁ is negative for one polarisation and positive for another, and that is the widest of several such stretches. But to count as hyperbolic it has to be larger in size than ε₂ in both, and no such range is 0.05 eV wide. Within that stretch it comes nearest at 6.72 eV, where ε is −1.4 + 8.1i across c and 1.3 + 9.3i along c.", "The remaining notes are on the crystal's structure and ground state.", "Another structure of this formula, one from the Materials Project in space group Pnma, lies 81 meV per atom below the crystal."]}, "run_times": {"this_property": ["r²SCAN single point with independent-particle optics (9 atoms, 588 k-points, 139 bands, k·p interpolation between the k-points): 93 s on 4 vCPUs (Intel Xeon)."]}}